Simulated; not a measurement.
{"film": "amorphous CaMgSi₂O₆", "guest": "Sc", "charge": "+3", "method": "Plane-wave PAW DFT in our DFT code, at Γ, in fixed periodic cells with one added atom of the guest. Many starts were proposed by a learned potential, and r²SCAN found every structure here, with a cutoff of 330 eV, coarse grids and a held total spin. Energies are single points at those structures, with a free spin and the program's search for lower electronic states, in r²SCAN, r²SCAN+rVV10 and PBEsol at 570 eV, and in HSE06 and DD-PBE0 at 510 eV. (The cutoffs are smooth, and the program's warnings quote their upper ends, 10% higher.) Another method may prefer another site, spin or path than r²SCAN's. DD-PBE0 is PBE0 with 1/ε∞ of exact exchange, here 0.38. A full shell with a wide gap was tested for a magnetic state only in r²SCAN. There is no spin–orbit coupling, and no thermal or zero-point term. A cell's highest filled and lowest empty Kohn–Sham levels are given where they lie at the guest, shifted for its images, which can put them outside the gap.", "cells": "The film is modelled by 6 periodic cells, with no surface, which were chosen from 8 for a low energy, a wide gap and few dangling bonds. First the learned potential PET-MAD-S 1.6 quenched them from the melt at a median rate of about 70 K/ps, with springs to keep hot anions from pairing. r²SCAN, in an earlier build of our DFT code, then aged each by keeping whichever of over 100 local disturbances lowered it, and r²SCAN+rVV10 relaxed it to zero stress. This record uses 2 of them.", "check_against_measurements": "This film and charge haven't been checked. In the method's main check, which it missed, singly charged ions' barriers in SiO₂ and As₂Se₃ were about a quarter too low. Six looser comparisons were from 56% too low to 31% too high, and four disputed or doubtful measurements were missed by factors of 2 to 9.", "known_errors": "Cells' barriers scatter by a median 21% of their mean. A missed chain leaves a barrier too high, and a missed site too low. Searched twice as hard from another seed, 11 barriers under 2.8 eV moved by a mean of 7% (37% at worst). Higher ones are usually too high: 11 moved by a mean of 12% (39% at worst), mostly downwards. The RPA, at r²SCAN's structures, differed from 113 full shells' barriers by a mean of 4%, and VASP's r²SCAN from 14 barriers by 1%. In cells four times as large, 9 barriers at charge +1 moved by a mean of 1.4%, and 3 other saddles weren't found again. Real films have rarer and deeper traps, and other defects, than a few small cells do.", "film_alone": {"atoms_in_a_cell": {"Ca": 11, "Mg": 11, "O": 66, "Si": 22}, "density_g_per_cm3": 2.88, "r²SCAN_permittivity_at_Γ_as_a_median_of_three_cells": {"static": 7.91, "optical": 2.63}, "gap_at_Γ_eV": {"r²SCAN": 4.8, "r²SCAN+rVV10": 4.7, "PBEsol": 4.13, "HSE06": 5.9, "DD-PBE0": 7.95}}, "definitions": "A cell's barrier is the highest top on the lowest chain of hops found that takes the guest from its lowest site to a site at least 10 Å away, and counts from the lowest site. The search, in r²SCAN, pulled the guest from the low sites in many directions, ran elastic bands between some of them, converged the saddles that mattered, and relaxed to both sides of each. The other methods were run only at the first site and r²SCAN's one or two highest tops, so they can miss their own highest. It's that atom's own barrier, with no field and no other defect. The charge is the whole cell's, and the barrier has no correction for its images. The film's strain energy is that of its atoms as they stand, with the guest taken away, over the untouched film. Its lasting change compares the last site with the first, each emptied and relaxed. Two of the film's atoms count as bonded up to 0.33 Å over their covalent radii's sum, unless both are Si, Ge, B or P and they share two or more N, O or C neighbours. A bond is listed as broken or made only if their distance also changes by over 0.5 Å, and a metal's contacts with metals, Si or Ge aren't listed.", "this_charge's_mean_energy_over_the_stablest_at_mid-gap_eV": {"r²SCAN": 0.0, "HSE06": 0.0}, "mean_barrier_eV": {"r²SCAN": 3.62, "r²SCAN+rVV10": 3.61, "PBEsol": 3.35, "HSE06": 3.58, "DD-PBE0": 3.58}, "methods_spread_percent_of_r²SCAN's": 7, "methods_agree_on_the_cells'_order": true, "rates": {"about": "log₁₀ of the rate a second of such a move, from each method's mean barrier, with an assumed prefactor of 10¹³ a second, no field, and the film and the charge unchanged. An error of 0.2 eV is 1.5 powers of ten at 400 °C.", "100 °C": {"r²SCAN": -35.9, "r²SCAN+rVV10": -35.8, "PBEsol": -32.2, "HSE06": -35.4, "DD-PBE0": -35.4, "r²SCAN's_slowest_and_fastest_cells": [-37.6, -34.2]}, "400 °C": {"r²SCAN": -14.1, "r²SCAN+rVV10": -14.0, "PBEsol": -12.1, "HSE06": -13.8, "DD-PBE0": -13.8, "r²SCAN's_slowest_and_fastest_cells": [-15.0, -13.2]}}, "by_cell": {"cell 1": {"search": "7 paths that a learned potential proposed, 334 pulls and 8 bands met 206 sites and 55 converged saddles, in 16,080 force calls, of which the last 5,211 gained little or nothing.", "barrier_eV": {"r²SCAN": 3.74, "r²SCAN+rVV10": 3.72, "PBEsol": 3.51, "HSE06": 3.8, "DD-PBE0": 3.9}, "r²SCAN": {"lowest_site": {"film's_bonds_changed": {"broken": {"Ca–O": 7, "Mg–O": 1}, "made": {"Ca–O": 5, "Mg–O": 1}}, "neighbours_Å": "O 2.05, O 2.07, O 2.10, O 2.16, O 2.22, O 2.28", "guest's_Bader_charge_e": 2.14, "cell's_moment_μB": 0, "film's_strain_energy_eV": 6.34, "atoms_within_3.6_Å_of_the_guest_xyz": "O 0.53 1.97 -0.19; O -0.71 -1.83 0.66; O 1.97 -0.62 0.37; O -0.13 -0.39 -2.12; O -1.95 0.57 0.90; O 0.46 0.31 2.21; Si 1.99 -0.25 2.01; Mg -1.36 -0.73 2.50; O -2.67 -0.23 -1.50; Si -1.66 -0.97 -2.54; Si -3.21 0.57 -0.18; Ca -0.93 2.28 2.21; Ca 0.83 1.84 -2.67; Si -0.55 -3.43 0.74; Si 1.66 3.15 -0.25"}, "highest_top": {"distance_from_the_lowest_site_Å": 7.8, "film's_bonds_changed_since_then": {"broken": {"Ca–O": 14, "Mg–O": 4}, "made": {"Ca–O": 15, "Mg–O": 2}}, "neighbours_Å": "O 2.03, O 2.10, O 2.11, O 2.12, O 2.40, O 2.82", "guest's_Bader_charge_e": 2.15, "cell's_moment_μB": 0, "lowest_empty_level": {"over_the_film's_valence_edge_eV": 2.41, "share_on_the_guest": 0.79}, "film's_strain_energy_eV": 6.79, "atoms_within_3.6_Å_of_the_guest_xyz": "O -0.94 0.82 -1.60; O 0.72 -1.79 0.81; O -0.09 1.86 0.99; O -0.94 -0.26 1.88; O 1.93 -0.43 -1.36; Si -0.32 1.14 2.50; O -0.16 -1.54 -2.36; Si -0.79 -0.13 -2.89; Si 1.40 -1.81 -2.06; O 2.44 1.81 0.64; O -2.26 -2.07 -0.66; Ca -1.42 -2.48 1.28; Si 1.26 2.91 0.94; Mg 3.47 0.27 -0.24; O 1.06 0.81 3.23; Si 1.73 -3.01 0.44"}, "hops": [{"top_eV": 2.93, "top_is": "the highest point of a pull or a band, as no saddle converged", "neighbours_at_the_top_Å": "O 2.04, O 2.07, O 2.10, O 2.11, O 2.75", "next_site_eV": 1.73, "neighbours_there_Å": "O 1.98, O 2.09, O 2.19, O 2.30, O 2.38", "guest_moves_Å": 3.2, "film's_largest_move_Å": 3.4, "lesser_sites_passed": 5}, {"top_eV": 2.76, "top_is": "the highest point of a pull or a band, as no saddle converged", "neighbours_at_the_top_Å": "O 2.09, O 2.10, O 2.11, O 2.15, O 2.65, O 2.72", "next_site_eV": 1.81, "neighbours_there_Å": "O 1.98, O 2.10, O 2.15, O 2.16, O 2.50, O 2.91", "guest_moves_Å": 0.8, "film's_largest_move_Å": 0.6}, {"top_eV": 2.88, "top_is": "the highest point of a pull or a band, as no saddle converged", "neighbours_at_the_top_Å": "O 1.99, O 2.02, O 2.15, O 2.38, O 2.58, O 2.70, O 2.73", "next_site_eV": 1.0, "neighbours_there_Å": "O 2.01, O 2.07, O 2.12, O 2.13, O 2.42", "guest_moves_Å": 0.3, "film's_largest_move_Å": 1.9}, {"top_eV": 2.55, "neighbours_at_the_top_Å": "O 1.95, O 2.04, O 2.06, O 2.27, O 2.65", "next_site_eV": 1.94, "neighbours_there_Å": "O 1.95, O 2.05, O 2.08, O 2.12, O 2.46, O 2.67", "guest_moves_Å": 3.7, "film's_largest_move_Å": 2.0, "lesser_sites_passed": 3}, {"top_eV": 3.74, "neighbours_at_the_top_Å": "O 2.03, O 2.10, O 2.11, O 2.12, O 2.40, O 2.82", "next_site_eV": 1.12, "neighbours_there_Å": "O 1.95, O 2.02, O 2.02, O 2.08, O 2.42, O 2.95", "guest_moves_Å": 3.3, "film's_largest_move_Å": 3.3, "lesser_sites_passed": 5}, {"top_eV": 2.1, "neighbours_at_the_top_Å": "O 1.91, O 2.00, O 2.02, O 2.08", "next_site_eV": 1.24, "neighbours_there_Å": "O 2.09, O 2.10, O 2.11, O 2.24, O 2.39, O 2.51", "guest_moves_Å": 3.1, "film's_largest_move_Å": 3.2, "lesser_sites_passed": 2}], "film's_bonds_changed_at_the_end": {"broken": {"Ca–O": 14}, "made": {"Ca–O": 17}}, "lasting_change_in_the_film_eV": -0.19}}, "cell 2": {"search": "15 paths that a learned potential proposed, 891 pulls (86 of them drawing together atoms of the film that had lost a bond) and 22 bands met 444 sites and 114 converged saddles, in 47,689 force calls, of which the last 14,824 gained little or nothing. It had gone on from a lower site that was found after it first ended.", "barrier_eV": {"r²SCAN": 3.5, "r²SCAN+rVV10": 3.5, "PBEsol": 3.19, "HSE06": 3.36, "DD-PBE0": 3.26}, "r²SCAN": {"lowest_site": {"film's_bonds_changed": {"broken": {"Ca–O": 15, "Mg–O": 10, "Si–O": 2}, "made": {"Ca–O": 19, "Mg–O": 13, "Si–O": 1}}, "neighbours_Å": "O 2.02, O 2.05, O 2.09, O 2.15, O 2.18", "guest's_Bader_charge_e": 2.18, "cell's_moment_μB": 0, "film's_strain_energy_eV": 6.74, "atoms_within_3.6_Å_of_the_guest_xyz": "O 0.61 0.47 1.87; O -0.98 -1.65 0.72; O 0.44 1.30 -1.58; O -1.43 1.60 0.21; O 1.53 -1.24 -0.95; O -1.44 -1.07 -2.40; Mg -1.34 2.30 -1.89; Si 1.81 2.12 -1.70; Si 0.29 -0.24 3.28; Si -2.44 -2.28 0.29; Mg -3.32 0.69 0.07; O 3.00 1.62 -0.78; Ca 3.47 -0.56 0.31; Ca 0.50 -3.56 -0.25"}, "highest_top": {"distance_from_the_lowest_site_Å": 9.5, "film's_bonds_changed_since_then": {"broken": {"Ca–O": 11, "Mg–O": 5, "Si–O": 1}, "made": {"Ca–O": 10, "Mg–O": 5, "Si–O": 3}}, "neighbours_Å": "O 1.94, O 1.99, O 2.05, O 2.24, O 2.46", "guest's_Bader_charge_e": 2.16, "cell's_moment_μB": 0, "lowest_empty_level": {"over_the_film's_valence_edge_eV": 2.87, "share_on_the_guest": 0.77}, "film's_strain_energy_eV": 7.39, "atoms_within_3.6_Å_of_the_guest_xyz": "O -0.88 -0.96 1.44; O 1.33 1.04 1.06; O 1.34 0.23 -1.54; O -2.08 0.03 -0.85; O -1.31 1.98 0.63; Si 0.51 0.91 -2.77; Si -2.54 1.53 -0.40; O -0.19 2.23 -2.02; Ca -0.78 0.99 3.00; O -0.66 -0.10 -3.22; Ca -2.03 -2.20 -1.59; Ca 1.65 3.02 -0.20; Si 2.33 1.07 2.34; O 1.36 -2.39 2.20; Si -1.29 -1.95 2.67; O -0.03 -3.07 -1.88"}, "hops": [{"top_eV": 1.71, "neighbours_at_the_top_Å": "O 2.03, O 2.03, O 2.05, O 2.11, O 2.50, O 2.56, O 2.89", "next_site_eV": 0.05, "neighbours_there_Å": "O 2.01, O 2.11, O 2.15, O 2.22, O 2.23, O 2.44", "guest_moves_Å": 1.0, "film's_largest_move_Å": 2.4, "lesser_sites_passed": 4}, {"top_eV": 3.21, "top_is": "the highest point of a pull or a band, as no saddle converged", "neighbours_at_the_top_Å": "O 1.97, O 2.07, O 2.09, O 2.19, O 2.39, O 2.59", "next_site_eV": 1.24, "neighbours_there_Å": "O 2.01, O 2.12, O 2.12, O 2.16, O 2.29, O 2.46", "guest_moves_Å": 0.5, "film's_largest_move_Å": 1.7, "lesser_sites_passed": 1}, {"top_eV": 3.41, "neighbours_at_the_top_Å": "O 2.02, O 2.08, O 2.09, O 2.14, O 2.15", "next_site_eV": 0.62, "neighbours_there_Å": "O 2.01, O 2.05, O 2.12, O 2.17, O 2.32, O 2.32", "guest_moves_Å": 3.4, "film's_largest_move_Å": 1.8, "lesser_sites_passed": 1}, {"top_eV": 3.3, "top_is": "the highest point of a pull or a band, as no saddle converged", "neighbours_at_the_top_Å": "O 1.93, O 1.99, O 2.04, O 2.22, O 2.48", "next_site_eV": 0.33, "neighbours_there_Å": "O 2.07, O 2.13, O 2.13, O 2.23, O 2.30, O 2.51, O 2.62", "guest_moves_Å": 4.6, "film's_largest_move_Å": 3.3, "lesser_sites_passed": 13}, {"top_eV": 3.37, "neighbours_at_the_top_Å": "O 2.09, O 2.09, O 2.11, O 2.14, O 2.18", "next_site_eV": 1.46, "neighbours_there_Å": "O 2.02, O 2.06, O 2.14, O 2.15, O 2.21", "guest_moves_Å": 1.4, "film's_largest_move_Å": 2.6, "lesser_sites_passed": 5}, {"top_eV": 3.5, "neighbours_at_the_top_Å": "O 1.94, O 1.99, O 2.05, O 2.24, O 2.46", "next_site_eV": 1.82, "neighbours_there_Å": "O 2.01, O 2.04, O 2.14, O 2.19, O 2.21, O 2.25", "guest_moves_Å": 4.2, "film's_largest_move_Å": 2.2, "lesser_sites_passed": 5}], "film's_bonds_changed_at_the_end": {"broken": {"Ca–O": 17, "Mg–O": 7, "Si–O": 1}, "made": {"Ca–O": 15, "Mg–O": 7, "Si–O": 2}}, "lasting_change_in_the_film_eV": 0.26}}}, "run_times": ["further relaxations at one charge, in r²SCAN at the searches' cutoff, in our DFT code, 2 runs (111 atoms): 77 to 89 s each on one H100.", "a stretch of the search for hops, in r²SCAN at the searches' cutoff, in our DFT code, 7 runs (111 atoms): 320 to 2,645 s each on one H100.", "searches for saddles and their ends with a learned potential, and not DFT, 6 runs (111 atoms): 503 to 709 s each on one shared H100.", "saddles from proposed paths, in r²SCAN at the searches' cutoff, in our DFT code, 3 runs (111 atoms): 88 to 196 s each on one H100.", "bands that could complete a lower chain, in r²SCAN at the searches' cutoff, in our DFT code (111 atoms): 42 s on one H100.", "single points in r²SCAN, with the search for lower states, in our DFT code, 9 runs (110 to 111 atoms): 105 to 608 s each on 8 vCPUs (AMD EPYC 9755).", "single points in r²SCAN, then r²SCAN+rVV10, then PBEsol, with the search for lower states, in our DFT code, 5 runs (111 atoms): 116 to 157 s each on 8 vCPUs (AMD EPYC 9755).", "single points in HSE06, then DD-PBE0, with the search for lower states, in our DFT code, 5 runs (111 atoms): 16 to 33 s each on one H100.", "relaxations of the film with the guest taken out, in r²SCAN at the searches' cutoff, in our DFT code, 3 runs (110 atoms): 209 to 535 s each on 4 vCPUs (AMD EPYC 9755)."]}